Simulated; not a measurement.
{"material": "amorphous SiO₂/largely crystalline HfO₂ with an oxide layer of 75% Pa and 25% V", "family": "dipole layers between amorphous silica and largely crystalline hafnia", "design": {"dopant": "V", "codopant": "Pa", "share": 75}, "added_cations_1e14_per_cm2": {"Pa": 5.44, "V": 1.81}, "method": "Learned potentials made this structure. NEP89 quenched the two films, and PET-MAD relaxed them, and then, with every mass set to 25 u, melted the middle of the stack at 5000 K, held it at 3200 K for 4.5 ps, cooled it to 1400 K in 9 ps and then to 100 K, and relaxed it. r²SCAN at 500 eV (PAW, Γ point, dipole correction) then relaxed it for up to 12 steps, towards 0.12 eV/Å. Atoms tagged 0 stayed where the potentials put them, and those tagged 2 moved as one body. The undoped stacks' and crystalline oxides' values were calculated beforehand in the DFT code, with the same PAW files. A threshold shift is the vacuum step of a blank, which is the same stack with a layer of HfO₂, less this stack's.", "check_against_measurements": "This method missed its check: for six elements, differences between mean shifts were 0.32 V off, where 0.25 was allowed and predicting no change gives 0.44. That supports a large change's direction, and not its size. The other quantities are unchecked. No measured shift was compared for Pa. No measured shift was compared for V.", "limits": "There is no silicon channel, gate metal or fixed charge, and the layer was put at the interface by hand. The potentials have no explicit long-range electrostatics. PET-MAD's energies favour large dipoles more than r²SCAN's do, so it probably exaggerates differences between layers. The slab's free faces can set its gap. The melt's height is fixed by an assumed volume for each oxide, which the added thickness mostly repeats.", "note": "This is one small glass. Its step scatters from glass to glass by 0.6 to 1.2 V, depending on the layer, so only the mean of many is a prediction. A state's shares are as the DFT code divides it among the atoms, and another division would give other shares.", "zero_of_the_shifts": "The blank only adds HfO₂ to HfO₂, which should shift nothing, yet its vacuum step lies 0.26 ± 0.05 V from that of the stack with no layer, for an unknown cause. So the zero of these shifts is unsure by about that much, and those from the blank were mostly more negative than the measured ones.", "threshold_shift_of_all_cells_V": {"mean": -0.267, "standard_error": 0.06, "cells": 127, "mean_from_the_stack_with_no_layer": -0.001}, "r2SCAN": {"vacuum_step_hafnia_less_silica_eV": -0.704, "slab_gap_eV": 2.271, "highest_filled_state_shares": {"O": 0.96, "Si": 0.0, "Hf": 0.04, "Pa": 0.0, "V": 0.0}, "lowest_empty_state_shares": {"O": 0.25, "Si": 0.0, "Hf": 0.01, "Pa": 0.19, "V": 0.54}, "threshold_shift_V": -0.18, "largest_force_left_eV_per_angstrom": 0.082, "dopants": {"Pa": {"effective_coordination_number": 5.71, "oxygen_bond_angstrom": 2.194, "share_of_its_oxygens_on_Si": 0.14, "share_of_its_oxygens_on_Hf": 0.68}, "V": {"effective_coordination_number": 3.87, "oxygen_bond_angstrom": 1.72, "share_of_its_oxygens_on_Si": 0.12, "share_of_its_oxygens_on_Hf": 0.5}}, "Si_O_Si_bridges": 44, "oxygens_on_one_Si": 8, "O_O_bonds": 0}, "structure_from_the_learned_potentials": {"cell_angstrom": [10.5, 10.5, 30.0], "elements": "O Si O O O O Si O O O Si O O Si O O Si Si Si O O Si O O O Si Si O Si O O O Si O O Si Si O O Si O Si O Si O O O O Si Si O O Si O O Si O O Si O O O O O O O Si O O O Si O O O Hf O O O O O Hf O O Hf O O Hf O O O Hf O O O Hf O O O Hf O Hf O O O O O O O O O O O Hf O O Hf Hf Hf O O Hf O O Hf Hf Hf Hf Hf Hf Hf O O O Hf Hf Hf O O O O O O Hf O O O O O O Pa O Pa Pa O O Pa O O O O O Pa O O O Pa V O V O O O", "tags": "0100100010110011011101001011001101001001100010000001001000010111011011111122122211121122122121122121112221121222221121222221212221111111211112121111111111111111111111111111", "positions_angstrom": [[7.891, 5.193, 6.488], [9.392, 1.739, 10.519], [6.822, 0.282, 8.218], [1.609, 0.13, 8.168], [1.821, 1.655, 10.431], [0.536, 1.276, 6.047], [8.693, 3.921, 7.152], [8.406, 7.182, 8.189], [1.882, 9.633, 11.032], [0.491, 7.145, 8.081], [8.914, 4.637, 10.27], [7.847, 1.694, 10.026], [2.058, 3.404, 5.538], [9.74, 7.282, 9.128], [9.723, 6.057, 10.237], [6.732, 9.065, 10.411], [4.563, 2.6, 8.426], [0.225, 9.495, 11.275], [3.335, 4.967, 11.825], [7.429, 4.913, 10.853], [5.439, 8.671, 7.921], [5.365, 5.003, 16.03], [3.94, 5.146, 5.399], [1.858, 6.798, 5.808], [2.967, 5.418, 10.278], [4.308, 0.776, 6.098], [6.068, 5.745, 11.075], [9.933, 0.471, 11.416], [6.03, 9.64, 9.071], [7.02, 7.79, 6.015], [4.324, 8.752, 11.862], [3.699, 1.002, 12.22], [7.302, 1.797, 8.484], [10.022, 8.63, 10.05], [4.41, 7.724, 5.653], [0.564, 7.515, 6.485], [6.005, 8.598, 11.813], [9.622, 7.086, 5.857], [4.414, 2.258, 5.349], [3.158, 2.149, 11.212], [6.417, 7.35, 18.517], [1.221, 1.483, 8.97], [6.127, 2.892, 8.524], [3.434, 6.524, 6.135], [5.729, 9.945, 18.209], [3.928, 3.719, 7.472], [5.436, 10.142, 5.74], [4.317, 1.161, 7.69], [8.194, 6.815, 6.609], [3.628, 3.622, 5.883], [8.135, 2.38, 7.2], [0.075, 8.806, 12.734], [0.884, 2.815, 6.467], [3.536, 6.479, 7.745], [10.124, 1.486, 9.103], [1.424, 10.497, 6.546], [8.848, 4.271, 8.713], [2.868, 0.084, 5.81], [5.616, 8.594, 6.304], [9.839, 4.796, 16.728], [0.703, 9.109, 6.228], [6.409, 7.059, 11.984], [2.782, 3.465, 12.06], [4.535, 10.124, 9.769], [10.112, 3.799, 6.379], [4.103, 2.572, 9.964], [3.761, 6.47, 9.326], [1.507, 2.741, 7.983], [5.357, 6.29, 9.693], [3.861, 8.203, 14.931], [3.398, 9.223, 10.538], [3.149, 7.905, 9.693], [6.958, 5.148, 16.069], [10.169, 5.956, 21.043], [10.133, 0.647, 23.121], [8.386, 10.03, 22.835], [0.235, 9.794, 16.972], [6.634, 9.708, 24.646], [8.384, 7.307, 22.642], [8.381, 2.057, 22.635], [8.432, 1.78, 20.305], [3.833, 7.908, 18.714], [2.279, 5.104, 16.429], [4.883, 8.561, 24.224], [1.378, 0.706, 18.948], [4.857, 3.854, 17.056], [1.382, 8.563, 24.227], [1.382, 4.784, 22.837], [8.227, 7.98, 14.057], [4.882, 10.031, 22.832], [8.382, 3.308, 24.221], [4.647, 6.412, 16.567], [8.384, 4.782, 22.835], [6.712, 6.011, 21.007], [8.458, 4.924, 20.517], [3.134, 2.016, 24.591], [3.138, 7.267, 24.599], [8.622, 0.183, 18.882], [6.633, 5.896, 23.126], [2.856, 3.303, 20.204], [10.463, 9.633, 19.133], [6.84, 1.994, 16.055], [4.881, 4.783, 22.836], [6.63, 7.268, 24.594], [6.632, 2.016, 24.589], [3.14, 6.315, 21.019], [3.345, 10.01, 17.248], [4.879, 7.308, 22.639], [0.442, 7.698, 18.59], [4.881, 2.057, 22.635], [10.129, 2.014, 24.594], [1.382, 10.032, 22.834], [3.132, 0.647, 23.12], [1.38, 7.31, 22.645], [9.067, 8.543, 20.188], [4.947, 8.432, 16.925], [8.384, 8.56, 24.225], [3.062, 4.199, 18.243], [3.132, 9.709, 24.647], [1.379, 2.059, 22.637], [4.881, 3.308, 24.221], [10.134, 9.707, 24.65], [10.13, 7.265, 24.603], [1.303, 6.937, 20.378], [10.132, 5.898, 23.129], [1.164, 2.224, 20.446], [1.381, 3.31, 24.223], [6.635, 0.645, 23.119], [3.132, 5.898, 23.128], [3.144, 6.24, 14.886], [3.076, 0.827, 21.003], [1.751, 5.646, 18.846], [5.262, 8.777, 20.578], [4.96, 6.72, 20.21], [7.825, 6.502, 17.165], [4.96, 3.038, 20.593], [6.632, 4.456, 24.649], [3.643, 1.339, 15.161], [10.421, 2.082, 16.235], [4.716, 4.782, 19.47], [6.882, 0.578, 20.96], [10.132, 4.455, 24.651], [0.682, 6.277, 17.136], [3.131, 4.456, 24.651], [8.512, 10.184, 15.109], [2.741, 5.949, 12.954], [0.805, 3.238, 18.487], [3.008, 2.292, 17.489], [7.024, 3.344, 20.562], [3.855, 10.178, 13.964], [6.305, 9.528, 13.104], [10.36, 8.817, 14.886], [3.564, 9.895, 19.59], [5.512, 10.052, 15.478], [4.614, 4.874, 14.626], [1.728, 0.861, 16.655], [6.86, 8.142, 16.178], [9.464, 7.363, 16.39], [1.324, 7.277, 15.428], [1.708, 8.968, 20.284], [8.585, 5.719, 18.792], [7.212, 9.222, 19.745], [4.97, 4.873, 11.849], [9.854, 3.277, 20.684], [10.175, 0.708, 20.916], [5.278, 1.568, 16.903], [7.261, 9.147, 14.711], [1.658, 10.168, 14.674], [9.95, 3.217, 17.435], [8.626, 2.769, 18.384], [9.579, 3.314, 11.024], [5.006, 1.755, 19.171]]}, "structure_after_r2SCAN": {"cell_angstrom": [10.5, 10.5, 30.0], "elements": "O Si O O O O Si O O O Si O O Si O O Si Si Si O O Si O O O Si Si O Si O O O Si O O Si Si O O Si O Si O Si O O O O Si Si O O Si O O Si O O Si O O O O O O O Si O O O Si O O O Hf O O O O O Hf O O Hf O O Hf O O O Hf O O O Hf O O O Hf O Hf O O O O O O O O O O O Hf O O Hf Hf Hf O O Hf O O Hf Hf Hf Hf Hf Hf Hf O O O Hf Hf Hf O O O O O O Hf O O O O O O Pa O Pa Pa O O Pa O O O O O Pa O O O Pa V O V O O O", "tags": "0100100010110011011101001011001101001001100010000001001000010111011011111122122211121122122121122121112221121222221121222221212221111111211112121111111111111111111111111111", "positions_angstrom": [[7.891, 5.193, 6.488], [9.401, 1.747, 10.502], [6.822, 0.282, 8.218], [1.609, 0.13, 8.168], [1.783, 1.711, 10.438], [0.536, 1.276, 6.047], [8.693, 3.921, 7.152], [8.406, 7.182, 8.189], [1.922, 9.687, 10.914], [0.491, 7.145, 8.081], [8.939, 4.639, 10.268], [7.853, 1.704, 10.024], [2.058, 3.404, 5.538], [9.74, 7.282, 9.128], [9.739, 6.062, 10.234], [6.756, 9.003, 10.361], [4.563, 2.6, 8.426], [0.283, 9.522, 11.216], [3.359, 4.984, 11.786], [7.458, 4.911, 10.858], [5.439, 8.671, 7.921], [5.716, 5.267, 15.851], [3.94, 5.146, 5.399], [1.858, 6.798, 5.808], [2.974, 5.424, 10.248], [4.308, 0.776, 6.098], [6.087, 5.719, 11.06], [9.957, 0.473, 11.383], [6.03, 9.64, 9.071], [7.02, 7.79, 6.015], [4.38, 8.817, 11.868], [3.731, 1.036, 12.122], [7.302, 1.797, 8.484], [10.032, 8.636, 10.038], [4.41, 7.724, 5.653], [0.564, 7.515, 6.485], [6.051, 8.582, 11.778], [9.622, 7.086, 5.857], [4.414, 2.258, 5.349], [3.132, 2.204, 11.185], [6.775, 7.629, 18.375], [1.221, 1.483, 8.97], [6.127, 2.892, 8.524], [3.434, 6.524, 6.135], [6.064, 10.194, 17.991], [3.928, 3.719, 7.472], [5.436, 10.142, 5.74], [4.317, 1.161, 7.69], [8.194, 6.815, 6.609], [3.628, 3.622, 5.883], [8.135, 2.38, 7.2], [0.267, 8.883, 12.698], [0.884, 2.815, 6.467], [3.536, 6.479, 7.745], [10.121, 1.481, 9.081], [1.424, 10.497, 6.546], [8.848, 4.271, 8.713], [2.868, 0.084, 5.81], [5.616, 8.594, 6.304], [10.166, 4.97, 16.426], [0.703, 9.109, 6.228], [6.382, 7.034, 11.996], [2.763, 3.503, 12.061], [4.576, 10.162, 9.764], [10.112, 3.799, 6.379], [4.074, 2.617, 9.944], [3.8, 6.463, 9.314], [1.507, 2.741, 7.983], [5.393, 6.263, 9.672], [4.115, 8.371, 14.885], [3.447, 9.255, 10.528], [3.25, 7.91, 9.721], [7.306, 5.42, 15.897], [10.57, 6.248, 20.824], [10.541, 0.936, 22.901], [8.794, 10.32, 22.614], [0.54, 10.105, 16.841], [7.042, 9.998, 24.426], [8.792, 7.596, 22.422], [8.789, 2.346, 22.414], [8.818, 2.086, 20.092], [4.141, 8.154, 18.538], [2.572, 5.312, 16.258], [5.29, 8.85, 24.003], [1.824, 0.914, 18.748], [5.237, 4.051, 16.804], [1.79, 8.852, 24.006], [1.79, 5.073, 22.616], [8.521, 8.146, 13.933], [5.29, 10.321, 22.611], [8.79, 3.597, 24.0], [4.947, 6.577, 16.537], [8.791, 5.071, 22.614], [7.122, 6.303, 20.778], [8.872, 5.232, 20.309], [3.542, 2.305, 24.37], [3.545, 7.556, 24.379], [8.977, 0.465, 18.712], [7.041, 6.185, 22.905], [3.239, 3.558, 19.921], [10.828, 9.875, 18.958], [7.134, 2.251, 15.824], [5.288, 5.073, 22.615], [7.037, 7.557, 24.374], [7.04, 2.305, 24.368], [3.54, 6.562, 20.804], [3.669, 10.32, 17.087], [5.287, 7.597, 22.419], [0.897, 7.956, 18.383], [5.288, 2.346, 22.414], [10.537, 2.304, 24.373], [1.79, 10.322, 22.614], [3.54, 0.936, 22.899], [1.787, 7.599, 22.424], [9.374, 8.741, 19.825], [5.2, 8.648, 16.776], [8.792, 8.849, 24.005], [3.496, 4.485, 18.035], [3.539, 9.998, 24.426], [1.787, 2.349, 22.416], [5.289, 3.597, 24.0], [10.542, 9.996, 24.43], [10.538, 7.554, 24.382], [1.719, 7.183, 20.162], [10.54, 6.187, 22.908], [1.568, 2.473, 20.23], [1.789, 3.6, 24.002], [7.042, 0.934, 22.898], [3.539, 6.188, 22.907], [3.39, 6.434, 14.767], [3.431, 1.12, 20.797], [2.04, 5.784, 18.675], [5.59, 9.094, 20.352], [5.357, 7.002, 20.033], [8.106, 6.76, 17.044], [5.372, 3.309, 20.376], [7.04, 4.746, 24.428], [3.889, 1.56, 14.988], [10.642, 2.239, 15.921], [5.13, 5.062, 19.254], [7.264, 0.88, 20.74], [10.54, 4.745, 24.43], [0.948, 6.448, 17.019], [3.538, 4.746, 24.43], [8.753, 10.36, 14.962], [2.838, 6.019, 12.901], [1.068, 3.279, 18.132], [3.373, 2.572, 17.284], [7.417, 3.642, 20.365], [4.087, 10.344, 13.906], [6.467, 9.572, 12.983], [10.619, 9.018, 14.835], [3.882, 10.175, 19.385], [5.766, 10.298, 15.299], [4.975, 5.236, 14.436], [1.996, 1.217, 16.492], [7.088, 8.329, 15.98], [9.745, 7.646, 16.314], [1.572, 7.498, 15.328], [2.071, 9.233, 20.109], [9.081, 5.947, 18.54], [7.542, 9.553, 19.52], [4.983, 4.812, 11.778], [10.26, 3.56, 20.422], [10.582, 0.976, 20.68], [5.594, 1.783, 16.69], [7.52, 9.305, 14.536], [1.95, 10.314, 14.605], [10.188, 3.394, 17.126], [8.897, 3.024, 18.156], [9.605, 3.314, 11.008], [5.384, 2.035, 18.956]]}, "run_times": ["melt and quench of 2 cells with the learned potential PET-MAD, 64 runs (172 atoms): 1,989 to 6,439 s each on 4 vCPUs (AMD EPYC, Intel Xeon).", "r²SCAN relaxation, 128 runs (172 atoms): 423 to 2,079 s each on 16 vCPUs (AMD EPYC, Intel Xeon).", "HSE06 single point, 4 runs (172 atoms): 623 to 1,666 s each on 16 vCPUs (AMD EPYC, Intel Xeon)."]}